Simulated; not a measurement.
{"formula": "Cs2NdTbS4", "space_group": "P-3m1", "property": "relaxed structure and formation energy", "method": {"name": "r²SCAN+rVV10", "program": "our DFT code"}, "notes": ["A learned potential took the relaxation's first steps, and DFT finished it. No distortion of lower symmetry was looked for, except any that an order of spins or orbitals brings, so the crystal may be unstable against one.", "The hull is built from a list of measured and predicted phases of these elements, in the same method. Most of those were relaxed by a learned potential and then loosely by DFT, which in a few left the potential's cell as it was.", "A label such as S1 counts that element's sites, in the structure's order.", "The formation energy is relative to bcc Cs, double hcp Nd, hcp Tb (taken without spin, though weak 5d moments would lower that metal by about 20 meV per atom in r²SCAN with 4f frozen) and orthorhombic S₈.", "Our list of phases has no other structure of this formula, so none was compared.", "Nd and Tb are calculated as trivalent, with their 4f electrons held in the core, so those moments and levels are left out. Their PAW files are pslibrary's, regenerated with an added f projector that was set by agreement with VASP.", "Holding 4f in the core leaves false steps in formation energy from one lanthanide to the next. The energy above the hull mostly cancels these steps. A frozen 4f shell overstates the lanthanides' contraction. In our r²SCAN tests against measured cells, insulators' volumes were typically 2% too large with Pr or Nd and 1 to 2% too small with Dy to Tm, against 0.5% too large with Y, La or Lu.", "The gap in r²SCAN+rVV10 is usually too narrow, but the 4f levels that are left out, above all Pr's and Tb's, can really lie inside a wide gap, and make the real one narrower still."], "values": {"formation_energy_eV_per_atom": -2.153, "energy_above_hull_meV_per_atom": 5, "band_gap_eV": 2.45, "gap_is_direct": false, "least_direct_gap_eV": 2.88, "density_g_per_cm3": 4.86, "volume_Å3_per_atom": 29.76, "magnetic_order_without_4f_moments": "none", "dimensions_of_bonding": 3, "is_polar": false, "nearest_neighbours_Å": {"Tb–S": 2.79, "Nd–S": 2.85, "Cs–S": 3.47}, "neighbours": {"Cs": "6 S at 3.47 Å [CsS₆ trigonal prism]", "Nd": "6 S at 2.85 Å [NdS₆ octahedron, angles 87 to 93°]", "Tb": "6 S at 2.79 Å [TbS₆ octahedron, angles 84 to 96°]", "S1": "3 Tb at 2.79 Å and 3 Cs at 3.47 Å", "S2": "3 Nd at 2.85 Å and 3 Cs at 3.47 Å"}, "lowest_mixture_of_other_formulas": [{"formula": "CsNdS2", "space_group": "P6_3/mmc", "share_of_atoms": 0.5, "formation_energy_eV_per_atom": -2.136, "structure_is_from": "the Materials Project"}, {"formula": "CsTbS2", "space_group": "P6_3/mmc", "share_of_atoms": 0.5, "formation_energy_eV_per_atom": -2.178, "structure_is_from": "the Materials Project"}], "energy_above_that_mixture_meV_per_atom": 5}, "structure": {"cell": {"a": 4.138, "c": 16.059}, "sites": [["Cs", "2d", "1/3", "2/3", 0.2529], ["Nd", "1a", 0, 0, 0], ["Tb", "1b", 0, 0, 0.5], ["S", "2d", "1/3", "2/3", 0.5902], ["S", "2d", "1/3", "2/3", 0.9034]], "relaxed_in": "r²SCAN+rVV10", "before_relaxation": {"source": "a calculated one from the Open Quantum Materials Database", "space_group": "P-3m1", "cell": {"a": 4.177, "c": 16.134}, "sites": [["Cs", "2d", "1/3", "2/3", 0.2522], ["Nd", "1a", 0, 0, 0], ["Tb", "1b", 0, 0, 0.5], ["S", "2d", "1/3", "2/3", 0.5899], ["S", "2d", "1/3", "2/3", 0.9042]]}}, "notes_on_the_results": {"notes": ["Through its 6 S, Nd shares edges with 6 Nd. Through its 6 S, Tb shares edges with 6 Tb. That count leaves out Cs.", "No moments survive from a start with parallel spins.", "The band gap is indirect, from Γ to M. The least direct gap lies at M."], "on_the_method": {"known_error": "On compounds with a large volume per atom in our tests, it missed measured formation enthalpies by 0.06 eV per atom and volumes by 1.7% on average. Its competing phases and elements may have used any of our builds. Put on one zero, their energies agreed within 0.13 meV per atom in nine of ten, but about one magnetic run in fifty ended in another state."}}, "run_times": {"relaxation_and_ground_state": ["The learned potential PET-OMat, first guess at the structure, which DFT may not use (8 atoms): 12 s on 4 vCPUs (AMD EPYC).", "Our DFT code, r²SCAN+rVV10 single point, 2 runs (8 atoms): 10 s (225 k-points) and 15 s (72 k-points, spin-polarised) on 4 vCPUs (Intel Xeon).", "Our DFT code, r²SCAN+rVV10 relaxation (8 atoms, 72 k-points, 4 steps): 15 s on 4 vCPUs (Intel Xeon).", "Our DFT code, r²SCAN+rVV10 single point with band energies, 2 runs (8 atoms, 72 k-points): 18 s (bands at 11 k-points) and 21 s (bands at 60 k-points) on 4 vCPUs (Intel Xeon).", "Together these used 6.1 vCPU-minutes."]}}